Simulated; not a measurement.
{"formula": "RbNa2AlF6", "space_group": "P2_1/c", "property": "band gap", "method": {"name": "HSE06, without phonons or spin–orbit coupling, but for the values that name the coupling", "program": "dft"}, "notes": ["Coordinates of k are in the reciprocal axes of the conventional cell."], "values": {"band_gap_eV": 8.69, "gap_type": "indirect", "valence_top_at": "zone-boundary point k = (0.5, 0, 0)", "conduction_bottom_at": "Γ", "least_direct_gap_eV": 8.76, "least_direct_gap_at": "Γ", "band_gap_with_spin_orbit_eV": 8.69}, "structure": {"cell": {"a": 5.777, "b": 5.788, "c": 10.024, "beta": 124.21}, "sites": [["Rb", "2a", 0, 0, 0], ["Na", "4e", 0.287, 0.0781, 0.7785], ["Al", "2d", 0.5, 0, 0.5], ["F", "4e", 0.1482, 0.0427, 0.3179], ["F", "4e", 0.3621, 0.6191, 0.1099], ["F", "4e", 0.4779, 0.212, 0.0589]], "relaxed_in": "r²SCAN", "starting_structure": "a calculated one from the Alexandria database"}, "ground_state": {"method": "r²SCAN", "program": "dft", "energy_above_hull_meV_per_atom": 70, "band_gap_eV": 7.33, "magnetic_order": "none"}, "notes_on_the_results": {"notes": ["Spin–orbit coupling doesn't change the gap in r²SCAN on this structure, and so is taken not to change HSE06's."], "on_the_method": {"known_error": "In our tests on 19 halides to which it gave over 6 eV, HSE06 was 2 eV narrower than the measured gap on average."}}, "run_times": {"this_property": ["HSE06 single point with band energies (20 atoms, 24 k-points, bands at 5 k-points): 20 s on 16 vCPUs (Intel Xeon).", "r²SCAN+SOC single point with band energies (20 atoms, 36 k-points, with a search for the band edges over many further k-points): 17 s on 16 vCPUs (Intel Xeon).", "Together these used 9.9 vCPU-minutes.", "Of these, the runs added for a study of the band edges with spin–orbit coupling (methods run: r²SCAN+SOC) used 4.5 vCPU-minutes.", "A calculation may also rest on runs that weren't added for it."]}}